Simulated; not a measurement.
{"formula": "Rb2TeBr6", "space_group": "Fm-3m", "property": "relaxed structure and ground state", "method": {"name": "LDA", "program": "dft", "in_general": "The crystal is relaxed with density functional theory in a plane-wave PAW code, using LDA, the local density approximation, with spin. DFT starts from a learned potential's guess (PET-MAD or PET-OMat) where that lies near the starting structure, and from the starting structure too where the guess goes far. A few collinear magnetic orders are tried wherever a moment survives, and the relaxation keeps the starting symmetry unless such an order lowers it. All this is at 0 K, for perfectly ordered crystals, without zero-point energy, spin–orbit coupling, a Hubbard U or long-range dispersion forces.", "caveats": ["Its PAW files were made for PBE, and in tests two programs' LDA formation energies typically differed by 0.01 eV per atom, and by 0.02 in oxides."]}, "values": {"volume_Å3_per_atom": 31.51, "density_g_per_cm3": 4.56, "formation_energy_eV_per_atom": -1.047, "band_gap_eV": 1.58, "least_direct_gap_eV": 1.99, "magnetic_order": "none"}, "structure": {"cell": {"a": 10.429}, "sites": [["Rb", "8c", 0.25, 0.25, 0.25], ["Te", "4a", 0, 0, 0], ["Br", "24e", 0.2569, 0, 0]], "relaxed_in": "LDA", "starting_structure": "a calculated one from the Materials Project", "before_relaxation": {"space_group": "Fm-3m", "cell": {"a": 11.128}, "sites": [["Rb", "8c", 0.25, 0.25, 0.25], ["Te", "4a", 0, 0, 0], ["Br", "24e", 0.2457, 0, 0]]}}, "notes_on_the_results": {"notes": ["Relaxed Rb₂TeBr₆: space group Fm-3m, 9 atoms in the primitive cell, 31.51 Å³ per atom, 4.56 g/cm³", "Neighbours: Rb has 12 Br at 3.69 Å [RbBr₁₂ cuboctahedron]. Te has 6 Br at 2.68 Å [TeBr₆ octahedron]. Br has 1 Te at 2.68 Å and 4 Rb at 3.69 Å.", "Formation energy: −1.047 eV per atom, from bcc Rb (space group Im-3m), trigonal Te (space group P3_121) and solid Br₂ (space group Cmce).", "Magnetism: no moments survive from a start with parallel spins.", "Band gap (LDA): 1.58 eV, indirect, from W to L. The least direct gap is 1.99 eV, at L."]}, "run_times": {"this_calculation": ["The learned potential PET-MAD, first guess at the structure, which DFT may not use (9 atoms): 13 s on 4 vCPUs (AMD EPYC).", "LDA single point, 2 runs (9 atoms): 4 s (5×5×5 k-mesh) and 7 s (3×3×3 k-mesh, spin-polarised) on 4 vCPUs (Intel Xeon).", "LDA relaxation (9 atoms, 3×3×3 k-mesh, 6 steps): 6 s on 4 vCPUs (Intel Xeon).", "LDA single point with band energies, 2 runs (9 atoms, 3×3×3 k-mesh): 5 s (bands at 22 k-points) and 7 s (bands at 13 k-points) on 4 vCPUs (Intel Xeon).", "Together these used 2.8 vCPU-minutes."]}}